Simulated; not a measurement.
{"formula": "TbPdBi", "space_group": "F-43m", "property": "band gap", "method": {"name": "HSE06, without phonons or spin–orbit coupling", "program": "our DFT code", "known_error": "We have no test on a narrow gap among heavy atoms with 4f electrons in the core, and in our tests on 56 compounds of Tl, Pb or Bi, HSE06 without spin–orbit coupling missed the measured gap by 0.5 eV on average, and was usually too wide."}, "notes": ["Spin–orbit coupling, which is left out, may narrow or close this gap.", "In our tests on 266 insulators with bismuth, it took 0.45 eV off the gap in the median, and up to 1.7.", "Real 4f levels can lie within the gap, and absorb light below it.", "The gap with spin–orbit coupling isn't calculated, since our PAW files with 4f electrons in the core are only scalar-relativistic.", "The remaining notes are on the crystal's structure and ground state.", "Tb is calculated as trivalent, with its 4f electrons held in the core, so their moment and levels are left out. Its PAW file is pslibrary's, regenerated with an added f projector that was set by agreement with VASP."], "caution": "The crystal's structure or ground state is in some doubt; see the notes after the results.", "structure": {"cell": {"a": 6.655}, "sites": [["Tb", "4a", 0, 0, 0], ["Pd", "4c", 0.25, 0.25, 0.25], ["Bi", "4b", 0.5, 0.5, 0.5]], "relaxed_in": "r²SCAN+rVV10", "starting_structure": "a calculated one from the Materials Project"}, "values": {"band_gap_eV": 0.32, "gap_type": "indirect", "valence_top_at": "Γ", "conduction_bottom_at": "X", "least_direct_gap_eV": 0.44, "least_direct_gap_at": "Γ", "band_gap_with_spin_orbit_eV": null}, "ground_state": {"method": "r²SCAN+rVV10", "program": "our DFT code", "energy_above_hull_meV_per_atom": 0, "band_gap_eV": 0.2, "magnetic_order_without_4f_moments": "none"}, "notes_on_the_results": {"notes": ["The remaining notes are on the crystal's structure and ground state.", "A further run in VASP shows that spin–orbit coupling may open, close or invert a gap in the ground state."]}, "run_times": {"this_property": ["Our DFT code, HSE06 single point (3 atoms, 6×6×6 k-mesh): 12 s on 16 vCPUs (Intel Xeon).", "Our DFT code, HSE06 single point with band energies (3 atoms, 6×6×6 k-mesh, bands at 2 k-points): 13 s on 16 vCPUs (AMD EPYC).", "Together these used 6.7 vCPU-minutes."]}}